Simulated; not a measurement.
{"formula": "Ca2Cu4SnAs3", "space_group": "P-4m2", "property": "optical response and colour of a metal", "method": {"name": "r²SCAN", "program": "dft", "known_error": "In our tests on 21 metals, its reflectance near 633 nm missed the measured one by 4 percentage points in the median, but by 19 to 28 in copper, TiN and AuAl₂, and in an earlier test by 38 in VN."}, "notes": ["The spectrum is that of independent particles, without local fields or spin–orbit coupling. The free electrons' damping isn't calculated, but taken as 0.1 eV. The transitions between bands are smeared by 0.1 eV, and their lifetimes, which would smooth peaks and dips, are left out.", "A reflectance is a flat surface's at normal incidence, and the colour is that of its mirror reflection in daylight. They and ε are means over polarisations. The film is free-standing and has that mean ε, and the sunlight is AM1.5G. The sphere is far smaller than the wavelength, and a value for a range is a mean over photon energy. The dip is the lowest clear local minimum from 390 to 750 nm, and its place is only rough.", "r²SCAN puts the filled d bands of Cu too high, so any transitions from them begin too low, in a true metal by some tenths of an eV.", "The lowest plasmon is taken as the first energy at which ε₁ rises through zero with an ε₂ under 2, or under 5 if that zero is sharp. The strongest peak of energy loss can lie far higher. Over 8 eV ε₁ often grazes zero, so the plasmon can be many eV wide, and another zero could have counted. Its energy hasn't been tested against measurement."], "structure": {"cell": {"a": 4.168, "c": 10.571}, "sites": [["Ca", "2g", 0, 0.5, 0.2284], ["Cu", "1a", 0, 0, 0], ["Cu", "1b", 0.5, 0.5, 0], ["Cu", "2g", 0, 0.5, 0.647], ["Sn", "1c", 0.5, 0.5, 0.5], ["As", "1d", 0, 0, 0.5], ["As", "2g", 0, 0.5, 0.8695]], "relaxed_in": "r²SCAN", "starting_structure": "a calculated one from the Alexandria database"}, "values": {"unscreened_plasma_energy_of_free_electrons_eV": 4.18, "least_unscreened_plasma_energy_over_polarisations_eV": 1.55, "polarisation_of_plasmon_and_onset": "across c", "lowest_plasmon_eV": 14.55, "interband_onset_eV": null, "reflectance_percent": {"450 nm": 41, "550 nm": 36, "633 nm": 39, "650 nm": 40}, "permittivity_at_633_nm": {"ε1": 6.0, "ε2": 8.0}, "dip_in_reflectance": {"wavelength_nm": 560, "reflectance_percent": 36}, "interband_ε2": {"0.5 eV": 30, "0.75 eV": 29, "1 eV": 17, "1.25 eV": 13, "1.5 eV": 8.9, "2 eV": 8.1, "3 eV": 14, "5 eV": 6.6}, "colour_CIELAB": {"L*": 67, "a*": 3, "b*": -4, "C*": 5}, "sunlight_absorbed_by_an_opaque_piece_percent": 49, "daylight_through_a_10_nm_film_percent": 38, "width_of_hyperbolic_range_eV": 0.13, "absorption_of_a_small_sphere_in_water_um2_per_um3": {"400 to 700 nm": 15, "700 to 1350 nm": 7.9}, "mean_interband_ε2_from_800_to_2500_nm": 20}, "ground_state": {"method": "r²SCAN", "program": "dft", "energy_above_hull_meV_per_atom": 57, "magnetic_order": "none"}, "notes_on_the_results": {"notes": ["The free electrons' plasma energy is 4.18 eV (5.0 across c and 1.5 along c). The plasmon is given for light polarised across c, where the crystal conducts best. That polarisation's ε₁ first rises through zero at 1.97 eV, but with an ε₂ of 7.0 that is too damped to count as a plasmon. The lowest zero that is sharp, or has little loss, is the plasmon at 14.55 eV.", "Up to 8 eV, the mean ε₂ of the transitions between bands has local peaks of 16 at 3.3 eV and 7.2 at 6.3 eV. For light polarised across c, the ε₂ of the transitions between bands is already over 1 at 0.3 eV, the lowest energy that is looked at, so no onset is given. A clear window, in which it stays under 1 just above the plasmon, is looked for only where the plasmon lies under 5 eV.", "At 633 nm, by axis, ε is −0.15 + 7.0i across c and 18 + 10i along c. Depending on the polarisation, it reflects 37% across c and 42% along c, a contrast of 6 points by the unrounded values.", "Between 0.5 and 5 eV, a small sphere of it in water absorbs with its most prominent peak at 1.86 eV, where its cross-section for each volume is 18 μm² per μm³ and ε is −1.7 + 7.2i for the polarisation that absorbs most. By 5 eV that cross-section has risen further, to 77. The sphere's plasmon needs ε₁ near −3.5 and a small ε₂.", "From 0.48 eV to 0.61 eV the crystal is hyperbolic: ε₁ is negative for one polarisation and positive for another, and in both larger in size than ε₂. The loss matters least at 0.53 eV, where ε is −71 + 56i across c and 18 + 16i along c. Its lower end is set by the positive ε₁, and just beyond it ε is 15 + 15i along c. Its upper end is set by the positive ε₁, and just beyond it ε is 19 + 19i along c."]}, "run_times": {"this_property": ["r²SCAN single point with independent-particle optics (10 atoms, 324 k-points, 162-point k-mesh for the optics, 142 bands, k·p interpolation between the k-points): 1.7 min on 4 vCPUs (Intel Xeon)."]}}